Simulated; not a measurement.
{"formula": "GaAl3N4", "space_group": "P-43m", "property": "point defect", "of": {"defect": "N on Al's site"}, "method": {"name": "HSE06 supercell at one k-point, with the atoms held where r²SCAN left them after a search in PBEsol, and corrected for its size", "program": "VASP 6.6.1, with our DFT code for the band gap and the permittivities, and pydefect 0.10.1 for the correction", "known_error": "This sort of defect wasn't checked systematically, but donors' levels deeper than 0.1 eV were 0.3 eV from measured ones on average, and anion vacancies' 0.5 eV."}, "notes": ["Only the nearest neighbours are listed, so longer bonds may be left out.", "The remaining notes are on the crystal's structure and ground state.", "The gap in r²SCAN is typically 20 to 30% too narrow, by our tests."], "caution": "Some of these results are doubtful; see the notes after them.", "values": {"host_band_gap_eV": 4.63, "stable_charges": [2, 1, 0, -1, -2], "transition_levels": [{"charges": "+2/+1", "above_valence_band_eV": 1.38, "below_conduction_band_eV": 3.25}, {"charges": "+1/0", "above_valence_band_eV": 2.35, "below_conduction_band_eV": 2.28}, {"charges": "0/-1", "above_valence_band_eV": 2.75, "below_conduction_band_eV": 1.88}, {"charges": "-1/-2", "above_valence_band_eV": 4.12, "below_conduction_band_eV": 0.51}]}, "structure": {"cell": {"a": 4.401}, "sites": [["Ga", "1a", 0, 0, 0], ["Al", "3c", 0, 0.5, 0.5], ["N", "4e", 0.2555, 0.2555, 0.2555]], "relaxed_in": "r²SCAN", "starting_structure": "a calculated one from the Open Quantum Materials Database"}, "ground_state": {"method": "r²SCAN", "program": "our DFT code", "energy_above_hull_meV_per_atom": 20, "magnetic_order": "none"}, "notes_on_the_results": {"notes": ["Charges from +2 to −2 were calculated, in a supercell of 72 atoms whose images lie 9.8 Å apart. There, at one mean-value k-point, away from Γ, VASP relaxed 14 defect structures with PBEsol, and then, with r²SCAN, the best at each charge that the defect held. A relaxation stops, often at its first step in the second functional, once it is predicted to gain under 4 meV more in the first or 8 meV in the second, and that gain is counted. One that runs out of steps may have up to 50 meV left. The size correction (after Kumagai and Oba) uses a static permittivity of 8.4.", "VASP then ran HSE06 on five of the defect's structures and on the perfect cell, with the atoms held. Those are the states that were stable in r²SCAN or might become so, and the hybrid hasn't tested any other charge. The valence-band top is the perfect cell's highest level, moved by r²SCAN's step from its k-point to the true top, and the gap of 4.6 eV is HSE06's by our DFT code.", "As the Fermi level rises through the gap, the defect's charge goes from +2 to +1, then 0, then −1, then −2. (+2/+1) lies 1.38 eV above the valence-band top and 3.25 eV below the conduction-band bottom. (+1/0) lies 2.35 eV above the valence-band top and 2.28 eV below the conduction-band bottom. (0/−1) lies 2.75 eV above the valence-band top and 1.88 eV below the conduction-band bottom. (−1/−2) lies 4.12 eV above the valence-band top and 0.51 eV below the conduction-band bottom.", "Counting from the valence-band top, the study from r²SCAN's energies, in the same gap, has (+2/+1) at 1.30 eV; (+1/0) at 2.45 eV; (0/−1) at 2.66 eV; (−1/−2) at 4.23 eV.", "At a charge of +2, it has 4 N at 1.56 Å, where Al had 4 N at 1.89 Å. At a charge of +1, with one unpaired electron and 84% of the atoms' spin on two N, it has 3 N at 1.50 Å, where Al had 4 N at 1.89 Å (of which 1 N is now 2.39 Å away), and lies 0.3 Å off the site. At a charge of 0, it has 3 N at 1.56 Å, where Al had 4 N at 1.89 Å (of which 1 N is now 2.99 Å away), and lies 0.9 Å off the site. At a charge of −1, with one unpaired electron and 65% of the atoms' spin on one N, it has 2 N at 1.49 Å, where Al had 4 N at 1.89 Å (of which 2 N are now 2.45 to 3.06 Å away), and lies 1.0 Å off the site. At a charge of −2, it has 2 N at 1.55 Å, where Al had 4 N at 1.89 Å (of which 2 N are now 2.60 to 3.09 Å away), and lies 1.1 Å off the site.", "HSE06 often makes so wide a gap too narrow, by a few tenths of an eV or, in the widest, by over 2 eV, so levels may lie further from one edge or both than is given, and one just inside the true gap may be missed.", "The remaining notes are on the crystal's structure and ground state.", "Another structure of this formula, one from Alexandria in space group Pmn2_1, lies 18 meV per atom below the crystal."]}, "run_times": {"this_property": ["Our DFT code, r²SCAN single point (8 atoms, 5×5×5 k-mesh): 5 s on 4 vCPUs (AMD EPYC).", "Our DFT code, HSE06 single point with band energies (8 atoms, 54 k-points, bands at 1 k-point): 8 s on 16 vCPUs (AMD EPYC).", "Our DFT code, r²SCAN single point with band energies (8 atoms, 256 k-points, bands at 4 k-points): 6 s on 4 vCPUs (AMD EPYC).", "Our DFT code, r²SCAN DFPT Γ-point phonons, permittivity and Born charges with their ground state (8 atoms, 5×5×5 k-mesh, further k-points of its own for the field's response): 20 s on 4 vCPUs (AMD EPYC).", "pydefect, finite-size charge corrections, 19 runs: 2 to 4 s each on 4 vCPUs, summing to 57 s.", "Its runs, timed or not, include those on the perfect crystal, and the semilocal search for the defect's structures."]}}